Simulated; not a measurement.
{"formula": "Ba2Cu2Te2S", "space_group": "C2/m", "property": "refractive index and optical absorption", "method": {"name": "r²SCAN+rVV10 by independent particles, moved to HSE06's gap, without excitons, local fields, phonons or spin–orbit coupling", "program": "dft", "known_error": "In our tests on 54 crystals with direct gaps over 1.2 eV, it missed the refractive index measured below the gap by 3% on average, while Abbe numbers were about a quarter too high, and absorption near the edge was often only half the measured."}, "notes": ["If p, d or f levels of Te form a band edge, spin–orbit coupling mixes them, which can brighten a weak or forbidden transition, though not one that parity forbids, and can shrink the spread between polarisations.", "The onsets share the error of HSE06's gap. In our tests on 80 compounds of Cu or Ag, HSE06 missed the measured gap by 0.35 eV on average, and was usually too narrow.", "Coordinates of k are in the reciprocal axes of the conventional cell.", "The remaining notes are on the crystal's structure and ground state.", "r²SCAN+rVV10 puts Cu's and Ag's filled d levels too high, so such a compound's gap is typically 0.6 to 1.1 eV too narrow, and can close.", "With spin–orbit coupling a gap in r²SCAN+rVV10 is usually too narrow, so it needn't be nearer the real one than the gap without."], "caution": "Some of these results are doubtful; see the notes after them.", "values": {"refractive_index_at_long_wavelengths": 2.74, "electronic_permittivity": 7.48, "refractive_index_at_589_nm": 3.11, "refractive_index_at_589_nm_by_polarisation": {"nearly perpendicular to the bc plane": 2.98, "along b": 3.12, "at 4° from c": 3.25}, "birefringence_at_long_wavelengths": 0.122, "birefringence_at_589_nm": 0.271, "abbe_number": null, "onset_of_direct_absorption_at_1_per_μm_eV": 1.83, "onset_above_band_gap_eV": 0.18, "onset_of_direct_absorption_at_10_per_μm_eV": 2.87, "direct_absorption_at_589_nm_per_μm": 3.8, "efficiency_of_an_ideal_solar_cell_0.5_μm_thick_by_direct_absorption_percent": 23.5}, "structure": {"cell": {"a": 12.749, "b": 4.339, "c": 8.032, "beta": 121.05}, "sites": [["Ba", "4i", 0.4572, 0, 0.7068], ["Cu", "4i", 0.2044, 0, 0.0657], ["Te", "4i", 0.1868, 0, 0.7189], ["S", "2a", 0, 0, 0]], "relaxed_in": "r²SCAN+rVV10", "starting_structure": "a calculated one from the Alexandria database"}, "ground_state": {"method": "r²SCAN+rVV10", "program": "dft", "energy_above_hull_meV_per_atom": 31, "magnetic_order": "none"}, "notes_on_the_results": {"notes": ["Every transition is moved up by 0.59 eV, which makes the least direct gap 1.69 eV, as in HSE06. The band gap in HSE06 is 1.65 eV, and without phonons nothing is absorbed between the two.", "The transition across r²SCAN+rVV10's least direct gap, at the zone-boundary point k = (1, 0, 0), is forbidden or nearly so: its Kane energy 2|p|²/m is under 0.01 eV. The first transition at that point whose mean Kane energy is 1 eV or more lies 1.30 eV higher.", "Some polarisation reaches 1 per μm at 1.76 eV, and at 2.20 eV all of them do, a spread of 0.44 eV. The first polarisation lies along b and the last nearly perpendicular to the bc plane, 90° apart.", "Up to 9 eV, the mean ε₂, smoothed, has peaks of 10 at 4.3 eV and 8.4 at 6.2 eV.", "Light of 589 nm lies above the direct gap, so the index there is the real part of a complex one, which we haven't tested and which can change fast with the wavelength. The mean index rises by 0.1510 from 656 to 486 nm, for an Abbe number of 14.0, which doesn't count, since the crystal absorbs at or near those wavelengths.", "Sunlight (AM1.5G) offers 23.9 mA/cm² above the band gap of 1.65 eV, of which a film 500 nm thick on a mirror, with no reflection at its front, absorbs 18.9. With only the radiative loss of a perfect absorber with that gap, a film's efficiency would be 23.5%.", "Spin–orbit coupling, which is left out, narrows the least direct gap by 0.14 eV, and may move the onsets by as much."]}, "run_times": {"this_property": ["HSE06 single point with band energies (7 atoms, 100 k-points, bands at 4 k-points): 33 s on 16 vCPUs (AMD EPYC).", "r²SCAN+rVV10 single point with independent-particle optics, 2 runs (7 atoms, 108 k-points): 25 s (1 k-point for the optics, 22 empty bands) and 5.8 min (45 empty bands) on 4 vCPUs (AMD EPYC).", "Together these used 33 vCPU-minutes."]}}